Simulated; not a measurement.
{"material": "amorphous Sc₀.₇In₀.₃O₁.₅ on GaN", "family": "amorphous insulators on GaN and silicon carbide", "design": {"channel": "GaN", "host": "Sc", "guest": "In", "share": 0.3, "nitrogen": 0}, "what": "one cell of amorphous Sc₀.₇In₀.₃O₁.₅", "formula": "In13Sc31O66", "method": "Quenched from the melt with the learned potential PET-MAD, which also gave the vibrations, and relaxed with its cell in r²SCAN (our DFT code). The gap with vibrations is from one snapshot, so its difference from the gap at rest is noisy. A gap is at Γ. It passes over one filled level for every 20 anions, and up to as many empty ones that are spread over fewer than ten atoms. Our DFT code is version 0.2.0, and VASP is version 6.6.1, in our patched build r10. PET-MAD gives forces in two ways, as the gradient of its energy and by a quicker direct prediction, which needn't agree with it. This cell was quenched with the gradient, and the glasses in the method's own check against measurements with the direct forces. The optical permittivity is from r²SCAN in VASP.", "check_against_measurements": {"summary": "Barriers for holes were compared with 18 photoemission values from three groups, mostly of simple oxides on GaN. A change of insulator within one group's values was 0.63 eV off, against 1.03 eV for predicting no change, but among the metal oxides alone it was hardly better than predicting no change. Barriers for electrons failed the same check (1.6 eV off, no better than no change), and oxynitrides, the interface's own dipole and the other properties are unchecked.", "properties": {"barrier for holes": {"bar": "missed, with an error in a change of 0.63 eV, where 0.5 was allowed and predicting no change gives 1.03", "least_change_taken_as_resolved": "0.65 eV"}}, "failed": {"barrier for electrons": "an error in a change of 1.63 eV, against a bar of 0.50 and 1.60 for predicting no change"}}, "known_limit": "Against 12 measured cases on GaN and SiC, ten of this method's conduction edges were within about 0.8 eV, as often high as low. MgO's was about 3 eV too low, and that of an oxide of Al and Ti 1.5 eV too high. So a change in the barrier for electrons between insulators was no better than predicting none.", "caveats": ["By our own rule, a cell is partly crystallised if its cations' strongest Bragg peak is over half a perfect crystal's. Glassy ones have 0.15 to 0.4 of it, and some lie between.", "The hybrid's gaps of these glasses can miss those of real films by about 2 eV either way. Silica's is 9.9 eV against a measured 8.9 (Afanas'ev and Stesmans, 2000), and MgO's barriers on GaN are 2.3 eV for holes and 0.1 for electrons, against a measured 1.2 and 2.8 (Supardan and colleagues, 2019)."], "quench_ps": 13.8, "partly_crystallised": false, "density_g_cm3": 4.742, "optical_permittivity_zz": 4.235, "gap_ev": {"r2scan": 3.322, "hse06": 4.311, "dielectric_dependent_pbe0": 4.923, "dielectric_dependent_pbe0_with_vibrations": 4.766}, "cations": {"In": {"anions_around": 5.385, "median_bond_angstrom": 2.153}, "Sc": {"anions_around": 6.032, "median_bond_angstrom": 2.121}}, "largest_force_left_ev_angstrom": 0.018, "structure_from_learned_potential": {"lattice_angstrom": [[11.126, 0.0, 0.0], [0.0, 11.126, 0.0], [0.0, 0.0, 11.126]], "sites_fractional": [["In", 0.4861, 0.6352, 0.7704], ["O", 0.5687, 0.675, 0.6025], ["O", 0.4936, 0.1323, 0.6511], ["Sc", 0.9473, 0.8677, 0.6296], ["O", 0.9913, 0.4245, 0.4567], ["Sc", 0.0118, 0.1381, 0.0464], ["O", 0.5374, 0.1277, 0.3778], ["O", 0.0537, 0.775, 0.1305], ["Sc", 0.8883, 0.3737, 0.9665], ["O", 0.6792, 0.4003, 0.3795], ["O", 0.0398, 0.2662, 0.9226], ["O", 0.8554, 0.4642, 0.8008], ["O", 0.2387, 0.494, 0.4539], ["Sc", 0.1555, 0.3678, 0.8115], ["O", 0.776, 0.2248, 0.8546], ["Sc", 0.6128, 0.4998, 0.526], ["Sc", 0.6389, 0.135, 0.9354], ["Sc", 0.3994, 0.0797, 0.5034], ["Sc", 0.4808, 0.8758, 0.0098], ["O", 0.8629, 0.7223, 0.2685], ["Sc", 0.9481, 0.6196, 0.1382], ["O", 0.227, 0.4479, 0.9591], ["O", 0.4762, 0.553, 0.4097], ["Sc", 0.6897, 0.3766, 0.7878], ["O", 0.2605, 0.9903, 0.6208], ["Sc", 0.2261, 0.3846, 0.128], ["O", 0.9818, 0.5341, 0.9821], ["In", 0.3102, 0.1124, 0.9533], ["O", 0.3096, 0.2396, 0.5224], ["Sc", 0.2499, 0.8239, 0.7541], ["O", 0.7675, 0.0814, 0.5179], ["O", 0.8827, 0.7672, 0.781], ["Sc", 0.8077, 0.8734, 0.924], ["Sc", 0.7092, 0.367, 0.2092], ["Sc", 0.7177, 0.8055, 0.2016], ["O", 0.2829, 0.42, 0.6782], ["In", 0.2105, 0.6157, 0.3097], ["In", 0.1452, 0.3299, 0.5208], ["O", 0.053, 0.2706, 0.6717], ["O", 0.2726, 0.2176, 0.8016], ["O", 0.8022, 0.7226, 0.04], ["O", 0.2008, 0.9769, 0.8576], ["In", 0.9081, 0.428, 0.6216], ["O", 0.5689, 0.7375, 0.1036], ["O", 0.55, 0.4628, 0.7093], ["Sc", 0.1128, 0.8805, 0.9982], ["In", 0.2821, 0.6259, 0.9757], ["O", 0.5379, 0.2775, 0.8603], ["O", 0.8083, 0.2209, 0.3172], ["O", 0.702, 0.9956, 0.8023], ["In", 0.4531, 0.1598, 0.2102], ["In", 0.8115, 0.1277, 0.6999], ["O", 0.7787, 0.836, 0.5693], ["Sc", 0.9807, 0.8551, 0.2816], ["O", 0.8562, 0.2176, 0.0763], ["O", 0.5109, 0.9193, 0.5381], ["In", 0.4878, 0.6212, 0.2309], ["O", 0.5774, 0.4784, 0.1543], ["O", 0.6536, 0.7036, 0.8424], ["O", 0.6936, 0.9609, 0.0525], ["O", 0.778, 0.5581, 0.5829], ["Sc", 0.6583, 0.612, 0.9954], ["Sc", 0.9771, 0.3646, 0.2879], ["O", 0.0859, 0.5048, 0.2238], ["O", 0.3133, 0.2786, 0.2811], ["O", 0.7866, 0.9542, 0.3007], ["Sc", 0.2966, 0.8865, 0.2177], ["O", 0.4807, 0.0391, 0.918], ["Sc", 0.1636, 0.1353, 0.2737], ["In", 0.5248, 0.9683, 0.7297], ["O", 0.6114, 0.785, 0.3492], ["O", 0.4703, 0.5592, 0.9491], ["O", 0.2753, 0.0087, 0.3591], ["O", 0.6136, 0.2143, 0.1179], ["O", 0.9528, 0.9695, 0.9763], ["Sc", 0.6677, 0.2384, 0.4631], ["O", 0.0704, 0.5195, 0.7096], ["In", 0.1399, 0.1026, 0.7201], ["In", 0.7636, 0.0926, 0.1765], ["O", 0.435, 0.8302, 0.8158], ["Sc", 0.9175, 0.0891, 0.4014], ["O", 0.9681, 0.0278, 0.703], ["Sc", 0.2213, 0.5842, 0.6265], ["O", 0.0908, 0.2681, 0.1689], ["O", 0.5176, 0.3374, 0.5268], ["O", 0.6946, 0.4317, 0.9673], ["O", 0.1016, 0.7754, 0.6435], ["Sc", 0.3852, 0.3826, 0.4169], ["O", 0.3007, 0.6427, 0.7794], ["O", 0.059, 0.2024, 0.4036], ["Sc", 0.4677, 0.7451, 0.4705], ["O", 0.8603, 0.4498, 0.173], ["O", 0.3118, 0.7402, 0.5619], ["O", 0.9987, 0.0415, 0.2354], ["O", 0.9994, 0.9328, 0.4607], ["Sc", 0.7366, 0.7, 0.6758], ["O", 0.4368, 0.9808, 0.1544], ["O", 0.1419, 0.7852, 0.3375], ["In", 0.1872, 0.8747, 0.4923], ["O", 0.3206, 0.5439, 0.168], ["O", 0.1926, 0.0413, 0.0968], ["Sc", 0.6772, 0.9242, 0.4542], ["O", 0.7575, 0.3003, 0.6207], ["O", 0.3697, 0.2621, 0.0594], ["O", 0.13, 0.7361, 0.8908], ["Sc", 0.505, 0.3865, 0.0037], ["O", 0.3124, 0.8032, 0.0483], ["Sc", 0.9904, 0.6255, 0.8324], ["Sc", 0.426, 0.301, 0.6928], ["O", 0.3668, 0.7471, 0.3067]]}, "structure_after_r2scan": {"lattice_angstrom": [[11.212, -0.015, -0.156], [-0.015, 10.888, 0.133], [-0.156, 0.133, 11.312]], "sites_fractional": [["In", 0.4841, 0.6341, 0.7689], ["O", 0.5657, 0.6765, 0.6028], ["O", 0.4922, 0.1316, 0.6517], ["Sc", 0.9475, 0.8628, 0.6285], ["O", 0.9887, 0.4261, 0.4589], ["Sc", 0.014, 0.1351, 0.0474], ["O", 0.538, 0.1272, 0.3795], ["O", 0.0588, 0.7753, 0.1347], ["Sc", 0.8877, 0.3712, 0.962], ["O", 0.6752, 0.4046, 0.3823], ["O", 0.0401, 0.2637, 0.9206], ["O", 0.8584, 0.4622, 0.7977], ["O", 0.2378, 0.4952, 0.4522], ["Sc", 0.1563, 0.3658, 0.8101], ["O", 0.7762, 0.2216, 0.8531], ["Sc", 0.6105, 0.5008, 0.5262], ["Sc", 0.6418, 0.1298, 0.9352], ["Sc", 0.3997, 0.0796, 0.5032], ["Sc", 0.4762, 0.875, 0.0109], ["O", 0.8648, 0.7234, 0.2672], ["Sc", 0.9472, 0.6205, 0.1383], ["O", 0.2177, 0.4484, 0.9579], ["O", 0.4749, 0.5544, 0.407], ["Sc", 0.6898, 0.3774, 0.7869], ["O", 0.2597, 0.9891, 0.624], ["Sc", 0.2264, 0.3839, 0.1257], ["O", 0.9733, 0.5355, 0.985], ["In", 0.3127, 0.1114, 0.9569], ["O", 0.3076, 0.2391, 0.5204], ["Sc", 0.2479, 0.8244, 0.7577], ["O", 0.7714, 0.0834, 0.5179], ["O", 0.8829, 0.765, 0.7818], ["Sc", 0.8074, 0.8709, 0.9239], ["Sc", 0.7109, 0.3724, 0.2175], ["Sc", 0.718, 0.8075, 0.2046], ["O", 0.2796, 0.4181, 0.6743], ["In", 0.2135, 0.6175, 0.3053], ["In", 0.1442, 0.3308, 0.5238], ["O", 0.053, 0.2676, 0.6706], ["O", 0.2742, 0.2165, 0.8031], ["O", 0.7999, 0.7245, 0.0435], ["O", 0.2029, 0.9751, 0.861], ["In", 0.9076, 0.428, 0.6206], ["O", 0.5696, 0.7402, 0.1038], ["O", 0.5467, 0.4612, 0.7072], ["Sc", 0.1132, 0.8759, 0.997], ["In", 0.2864, 0.6237, 0.9722], ["O", 0.5404, 0.2768, 0.8609], ["O", 0.8085, 0.2253, 0.3166], ["O", 0.7007, 0.9921, 0.8028], ["In", 0.4565, 0.163, 0.2115], ["In", 0.8124, 0.1247, 0.7012], ["O", 0.7778, 0.8364, 0.5704], ["Sc", 0.9844, 0.8554, 0.2824], ["O", 0.8601, 0.2174, 0.0742], ["O", 0.5126, 0.9201, 0.5377], ["In", 0.487, 0.6216, 0.2292], ["O", 0.5828, 0.4851, 0.1495], ["O", 0.6527, 0.7035, 0.8428], ["O", 0.6981, 0.9668, 0.0518], ["O", 0.7743, 0.5592, 0.5864], ["Sc", 0.6581, 0.6124, 0.9983], ["Sc", 0.9814, 0.3673, 0.2896], ["O", 0.0883, 0.5053, 0.223], ["O", 0.3154, 0.278, 0.2789], ["O", 0.7859, 0.9575, 0.3033], ["Sc", 0.2939, 0.891, 0.2134], ["O", 0.4816, 0.0387, 0.9171], ["Sc", 0.1637, 0.1372, 0.2768], ["In", 0.5243, 0.9642, 0.7303], ["O", 0.6113, 0.7865, 0.3485], ["O", 0.4696, 0.5561, 0.9464], ["O", 0.2786, 0.0077, 0.3605], ["O", 0.614, 0.2203, 0.1188], ["O", 0.9541, 0.9658, 0.975], ["Sc", 0.6662, 0.2399, 0.4652], ["O", 0.07, 0.5176, 0.7099], ["In", 0.1404, 0.0994, 0.722], ["In", 0.7655, 0.0982, 0.1767], ["O", 0.4321, 0.8277, 0.8176], ["Sc", 0.917, 0.0897, 0.4018], ["O", 0.9686, 0.0233, 0.7022], ["Sc", 0.2171, 0.5873, 0.6229], ["O", 0.091, 0.2689, 0.1683], ["O", 0.5159, 0.3361, 0.5265], ["O", 0.6977, 0.4328, 0.9635], ["O", 0.1047, 0.7713, 0.6441], ["Sc", 0.3813, 0.3826, 0.4169], ["O", 0.2989, 0.6405, 0.7759], ["O", 0.0611, 0.2043, 0.4016], ["Sc", 0.4653, 0.7467, 0.4668], ["O", 0.8597, 0.4551, 0.1828], ["O", 0.3122, 0.7382, 0.5544], ["O", 0.9984, 0.0429, 0.238], ["O", 0.9988, 0.9304, 0.4615], ["Sc", 0.7334, 0.7002, 0.6796], ["O", 0.4342, 0.9846, 0.151], ["O", 0.1428, 0.7857, 0.3413], ["In", 0.1865, 0.8761, 0.4931], ["O", 0.3205, 0.544, 0.1656], ["O", 0.1904, 0.0388, 0.0982], ["Sc", 0.6757, 0.9266, 0.4531], ["O", 0.754, 0.3012, 0.6224], ["O", 0.371, 0.2644, 0.0591], ["O", 0.1318, 0.7322, 0.8913], ["Sc", 0.5131, 0.3809, 0.004], ["O", 0.3117, 0.8038, 0.0476], ["Sc", 0.9912, 0.6207, 0.8324], ["Sc", 0.4255, 0.3011, 0.6933], ["O", 0.3671, 0.7487, 0.3015]]}, "run_times": ["r²SCAN and HSE06 on the channel's crystal in our DFT code (4 atoms): 11 s on 16 vCPUs (Intel Xeon).", "melt and quench of the insulator on the channel with PET-MAD, 10 runs (292 atoms): 1,106 to 3,552 s each on 16 vCPUs (AMD EPYC).", "r²SCAN relaxation of the stack in our DFT code, 10 runs (382 atoms): 344 to 831 s each on 16 vCPUs (AMD EPYC).", "melt, quench and vibrations of the glass with PET-MAD, on its energy's gradient, 6 runs (110 atoms): 3,779 to 4,012 s each on 4 vCPUs (AMD EPYC).", "r²SCAN relaxation of the glass in our DFT code, 6 runs (110 atoms): 119 to 626 s each on 16 vCPUs (AMD EPYC, Intel Xeon).", "levels of the glass in our DFT code, once with HSE06 and twice with dielectric-dependent PBE0, 6 runs (110 atoms): 227 to 1,160 s each on 16 vCPUs (AMD EPYC, Intel Xeon)."]}